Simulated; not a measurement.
{"formula": "CsKCeBr6", "space_group": "P-31c", "property": "relaxed structure and formation energy", "method": {"name": "r²SCAN+rVV10", "program": "dft", "known_error": "On compounds with a large volume per atom in our tests, it missed measured formation enthalpies by 0.06 eV per atom and volumes by 1.7% on average. Its competing phases and elements may have used any of our builds. Put on one zero, their energies agreed within 0.13 meV per atom in nine of ten, but about one magnetic run in fifty ended in another state."}, "notes": ["A learned potential took the relaxation's first steps, and DFT finished it. No distortion of lower symmetry was looked for, except any that an order of spins or orbitals brings, so the crystal may be unstable against one.", "The hull is built from a list of measured and predicted phases of these elements, in the same method. Most of those were relaxed by a learned potential and then loosely by DFT, which in a few left the potential's cell as it was.", "The formation energy is relative to bcc Cs, bcc K, fcc Ce and solid Br₂.", "Our list of phases has no other structure of this formula, so none was compared.", "r²SCAN leaves the 4f electron of trivalent Ce at the Fermi level, which can make an insulator a metal. A partly filled 4f shell has several states in r²SCAN, and a calculation can end in one that is up to 0.1 eV per atom above the lowest.", "The gap of a halide in r²SCAN+rVV10 is typically 25 to 35% too narrow, by our tests."], "caution": "Some of these results are doubtful; see the notes after them.", "structure": {"cell": {"a": 8.142, "c": 13.403}, "sites": [["Cs", "2b", 0, 0, 0], ["K", "2c", "1/3", "2/3", 0.25], ["Ce", "2d", "2/3", "1/3", 0.25], ["Br", "12i", 0.0438, 0.3998, 0.6294]], "relaxed_in": "r²SCAN+rVV10", "before_relaxation": {"source": "a calculated one from the Alexandria database", "space_group": "P-31c", "cell": {"a": 8.204, "c": 14.76}, "sites": [["Cs", "2b", 0, 0, 0], ["K", "2c", "1/3", "2/3", 0.25], ["Ce", "2d", "2/3", "1/3", 0.25], ["Br", "12i", 0.048, 0.3936, 0.6403]]}}, "values": {"formation_energy_eV_per_atom": -1.876, "energy_above_hull_meV_per_atom": 70, "cohesive_energy_eV_per_atom": 3.54, "band_gap_eV": 1.5, "gap_is_direct": true, "least_direct_gap_eV": 1.5, "density_g_per_cm3": 3.42, "volume_Å3_per_atom": 42.75, "magnetic_order": "none", "dimensions_of_bonding": 3, "is_polar": false, "nearest_neighbours_Å": {"Ce–Br": 2.79, "K–Br": 3.27, "Cs–Br": 3.55}, "neighbours": {"Cs": "6 Br at 3.55 Å [CsBr₆ octahedron, angles 82 to 98°]", "K": "6 Br at 3.27 Å [KBr₆ octahedron, angles 71 to 98°]", "Ce": "6 Br at 2.79 Å [CeBr₆ octahedron, angles 86 to 95°]", "Br": "1 Ce at 2.79 Å, 1 K at 3.27 Å and 1 Cs at 3.55 Å"}, "lowest_mixture_of_other_formulas": [{"formula": "Cs2CeBr6", "space_group": "Fm-3m", "share_of_atoms": 0.5, "formation_energy_eV_per_atom": -1.992, "structure_is_by_analogy": true}, {"formula": "K2CeBr6", "space_group": "P2_1/c", "share_of_atoms": 0.5, "formation_energy_eV_per_atom": -1.9, "structure_is_from": "Alexandria"}], "energy_above_that_mixture_meV_per_atom": 70}, "notes_on_the_results": {"notes": ["No moments survive from a start with parallel spins.", "The band gap is direct, at a point near k = (0.6, −0.27, 0.33). The conduction bands are as low at Γ, to within 0.01 eV. Here k is in the reciprocal axes of the conventional cell.", "Its Ce comes out tetravalent, with no moment, which is doubtful in a compound without N, O, F or Cl: in our tests Ce was trivalent in all 30 such compounds that had a gap and a measured structure, though most of their formulas ask for that. So the real crystal, if it exists, may have moments on Ce, and then a narrower gap or none, whatever the method's usual error."]}, "run_times": {"relaxation_and_ground_state": ["The learned potential PET-MAD, first guess at the structure, which DFT may not use (18 atoms): 13 s on 4 vCPUs (AMD EPYC).", "r²SCAN+rVV10 single point (18 atoms, 18 k-points, spin-polarised): 39 s on 4 vCPUs (Intel Xeon).", "r²SCAN+rVV10 relaxation, 3 runs (18 atoms): from 10 s (18 k-points, 2 steps) to 16 s (18 k-points, 7 steps) on 16 vCPUs (Intel Xeon), summing to 37 s.", "r²SCAN+rVV10 single point with band energies, 2 runs (18 atoms, 18 k-points): 13 s (bands at 31 k-points) and 13 s (bands at 17 k-points) on 16 vCPUs (Intel Xeon).", "Together these used 20 vCPU-minutes."]}}